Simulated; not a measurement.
{"material": "amorphous Hf₀.₇B₀.₃O₁.₈₅ on 4H-SiC", "family": "amorphous insulators on GaN and silicon carbide", "design": {"channel": "4H-SiC", "host": "Hf", "guest": "B", "share": 0.3, "nitrogen": 0}, "what": "one periodic stack of amorphous Hf₀.₇B₀.₃O₁.₈₅ and 4H-SiC(0001), with two interfaces", "formula": "Hf24B10C120H24O75Si120", "method": "Quenched from the melt with the learned potential PET-MAD, and partly relaxed in r²SCAN with the channel's inner planes held. The barriers use this stack's line-up, HSE06 edges for the channel, and dielectric-dependent PBE0 edges for the vibrating glass. The channel is two mirrored halves, whose backs are capped with hydrogen and face each other across a gap.", "check_against_measurements": {"summary": "Barriers for holes were compared with 18 photoemission values from three groups, mostly of simple oxides on GaN. A change of insulator within one group's values was 0.63 eV off, against 1.03 eV for predicting no change, but among the metal oxides alone it was hardly better than predicting no change. Barriers for electrons failed the same check (1.6 eV off, no better than no change), and oxynitrides, the interface's own dipole and the other properties are unchecked.", "properties": {"barrier for holes": {"bar": "missed, with an error in a change of 0.63 eV, where 0.5 was allowed and predicting no change gives 1.03", "least_change_taken_as_resolved": "0.65 eV"}}, "failed": {"barrier for electrons": "an error in a change of 1.63 eV, against a bar of 0.50 and 1.60 for predicting no change"}}, "known_limit": "Against 12 measured cases on GaN and SiC, ten of this method's conduction edges were within about 0.8 eV, as often high as low. MgO's was about 3 eV too low, and that of an oxide of Al and Ti 1.5 eV too high. So a change in the barrier for electrons between insulators was no better than predicting none.", "caveats": ["By our own rule, a cell is partly crystallised if its cations' strongest Bragg peak is over half a perfect crystal's. Glassy ones have 0.15 to 0.4 of it, and some lie between.", "The hybrid's gaps of these glasses can miss those of real films by about 2 eV either way. Silica's is 9.9 eV against a measured 8.9 (Afanas'ev and Stesmans, 2000), and MgO's barriers on GaN are 2.3 eV for holes and 0.1 for electrons, against a measured 1.2 and 2.8 (Supardan and colleagues, 2019)."], "against_photoemission": "This very pair wasn't compared. In the check's HfO₂ on 4H-SiC, the insulator's conduction edge over the channel's valence edge is 0.23 eV above one group's measured value, and the barrier for holes is 0.57 eV above one group's measured value. This design may miss by another amount.", "quench_ps": 13.8, "partly_crystallised": false, "strongest_bragg_peak_of_the_cations": 0.253, "barriers_ev": {"electrons": 1.112, "holes": 2.564}, "r2scan_gap_at_one_k_point_ev": 2.948, "largest_force_left_ev_angstrom": 0.123, "structure_from_learned_potential": {"lattice_angstrom": [[9.228, 5.328, 0.0], [-9.228, 5.328, 0.0], [0.0, 0.0, 43.668]], "sites_fractional": [["Si", 0.9985, 0.502, 0.6272], ["Si", 0.1599, 0.8321, 0.6295], ["Si", 0.9966, 0.9986, 0.6269], ["Si", 0.1596, 0.3306, 0.6289], ["Si", 0.3324, 0.6652, 0.628], ["Si", 0.3332, 0.1721, 0.6274], ["Si", 0.4951, 0.5059, 0.6276], ["Si", 0.6674, 0.8421, 0.6291], ["Si", 0.4962, 0.0014, 0.6272], ["Si", 0.6575, 0.3326, 0.6273], ["Si", 0.8322, 0.6679, 0.6291], ["Si", 0.8325, 0.171, 0.626], ["C", 0.1669, 0.6689, 0.6141], ["C", 0.3292, 0.0017, 0.6146], ["C", 0.1652, 0.1675, 0.6137], ["C", 0.3268, 0.4978, 0.6132], ["C", 0.4976, 0.8343, 0.6137], ["C", 0.4962, 0.3387, 0.6128], ["C", 0.6657, 0.6717, 0.615], ["C", 0.8324, 0.0035, 0.6129], ["C", 0.6633, 0.1682, 0.6128], ["C", 0.8287, 0.4991, 0.6141], ["C", 0.9966, 0.8325, 0.613], ["C", 0.9987, 0.3356, 0.6127], ["Si", 0.167, 0.6673, 0.5704], ["Si", 0.332, 1.0, 0.5705], ["Si", 0.1668, 0.1671, 0.5702], ["Si", 0.3317, 0.4992, 0.57], ["Si", 0.4996, 0.8333, 0.5702], ["Si", 0.4992, 0.3345, 0.5697], ["Si", 0.6669, 0.668, 0.5708], ["Si", 0.8329, 0.0001, 0.5698], ["Si", 0.6662, 0.167, 0.5697], ["Si", 0.8324, 0.4998, 0.5704], ["Si", 0.9994, 0.8329, 0.5701], ["Si", 0.0002, 0.3339, 0.5698], ["C", 0.1667, 0.5, 0.5556], ["C", 0.3333, 0.8333, 0.5556], ["C", 0.1667, 1.0, 0.5556], ["C", 0.3333, 0.3333, 0.5556], ["C", 0.5, 0.6667, 0.5556], ["C", 0.5, 0.1667, 0.5556], ["C", 0.6667, 0.5, 0.5556], ["C", 0.8333, 0.8333, 0.5556], ["C", 0.6667, 1.0, 0.5556], ["C", 0.8333, 0.3333, 0.5556], ["C", 0.0, 0.6667, 0.5556], ["C", 0.0, 0.1667, 0.5556], ["Si", 0.1667, 0.5, 0.5122], ["Si", 0.3333, 0.8333, 0.5122], ["Si", 0.1667, 1.0, 0.5122], ["Si", 0.3333, 0.3333, 0.5122], ["Si", 0.5, 0.6667, 0.5122], ["Si", 0.5, 0.1667, 0.5122], ["Si", 0.6667, 0.5, 0.5122], ["Si", 0.8333, 0.8333, 0.5122], ["Si", 0.6667, 1.0, 0.5122], ["Si", 0.8333, 0.3333, 0.5122], ["Si", 0.0, 0.6667, 0.5122], ["Si", 0.0, 0.1667, 0.5122], ["C", 0.1667, 0.6667, 0.4978], ["C", 0.3333, 0.0, 0.4978], ["C", 0.1667, 0.1667, 0.4978], ["C", 0.3333, 0.5, 0.4978], ["C", 0.5, 0.8333, 0.4978], ["C", 0.5, 0.3333, 0.4978], ["C", 0.6667, 0.6667, 0.4978], ["C", 0.8333, 0.0, 0.4978], ["C", 0.6667, 0.1667, 0.4978], ["C", 0.8333, 0.5, 0.4978], ["C", 0.0, 0.8333, 0.4978], ["C", 0.0, 0.3333, 0.4978], ["Si", 0.1667, 0.6667, 0.4546], ["Si", 0.3333, 0.0, 0.4546], ["Si", 0.1667, 0.1667, 0.4546], ["Si", 0.3333, 0.5, 0.4546], ["Si", 0.5, 0.8333, 0.4546], ["Si", 0.5, 0.3333, 0.4546], ["Si", 0.6667, 0.6667, 0.4546], ["Si", 0.8333, 0.0, 0.4546], ["Si", 0.6667, 0.1667, 0.4546], ["Si", 0.8333, 0.5, 0.4546], ["Si", 0.0, 0.8333, 0.4546], ["Si", 0.0, 0.3333, 0.4546], ["C", 1.0, 0.5, 0.4403], ["C", 0.1667, 0.8333, 0.4403], ["C", 0.0, 0.0, 0.4403], ["C", 0.1667, 0.3333, 0.4403], ["C", 0.3333, 0.6667, 0.4403], ["C", 0.3333, 0.1667, 0.4403], ["C", 0.5, 0.5, 0.4403], ["C", 0.6667, 0.8333, 0.4403], ["C", 0.5, 1.0, 0.4403], ["C", 0.6667, 0.3333, 0.4403], ["C", 0.8333, 0.6667, 0.4403], ["C", 0.8333, 0.1667, 0.4403], ["Si", 1.0, 0.5, 0.3969], ["Si", 0.1667, 0.8333, 0.3969], ["Si", 0.0, 0.0, 0.3969], ["Si", 0.1667, 0.3333, 0.3969], ["Si", 0.3333, 0.6667, 0.3969], ["Si", 0.3333, 0.1667, 0.3969], ["Si", 0.5, 0.5, 0.3969], ["Si", 0.6667, 0.8333, 0.3969], ["Si", 0.5, 1.0, 0.3969], ["Si", 0.6667, 0.3333, 0.3969], ["Si", 0.8333, 0.6667, 0.3969], ["Si", 0.8333, 0.1667, 0.3969], ["C", 0.1667, 0.6667, 0.3825], ["C", 0.3333, 0.0, 0.3825], ["C", 0.1667, 0.1667, 0.3825], ["C", 0.3333, 0.5, 0.3825], ["C", 0.5, 0.8333, 0.3825], ["C", 0.5, 0.3333, 0.3825], ["C", 0.6667, 0.6667, 0.3825], ["C", 0.8333, 0.0, 0.3825], ["C", 0.6667, 0.1667, 0.3825], ["C", 0.8333, 0.5, 0.3825], ["C", 0.0, 0.8333, 0.3825], ["C", 0.0, 0.3333, 0.3825], ["H", 0.1667, 0.6667, 0.358], ["H", 0.3333, 0.0, 0.358], ["H", 0.1667, 0.1667, 0.358], ["H", 0.3333, 0.5, 0.358], ["H", 0.5, 0.8333, 0.358], ["H", 0.5, 0.3333, 0.358], ["H", 0.6667, 0.6667, 0.358], ["H", 0.8333, 0.0, 0.358], ["H", 0.6667, 0.1667, 0.358], ["H", 0.8333, 0.5, 0.358], ["H", 0.0, 0.8333, 0.358], ["H", 0.0, 0.3333, 0.358], ["Si", 0.0, 0.4987, 0.0011], ["Si", 0.1681, 0.8332, 0.9985], ["Si", 0.0033, 0.998, 0.0024], ["Si", 0.1702, 0.3356, 0.0015], ["Si", 0.3357, 0.6684, 0.9998], ["Si", 0.3384, 0.1675, 0.0004], ["Si", 0.4992, 0.5005, 0.0017], ["Si", 0.6718, 0.836, 0.9996], ["Si", 0.5039, 0.0007, 0.9972], ["Si", 0.6666, 0.3338, 0.9974], ["Si", 0.8304, 0.6634, 0.999], ["Si", 0.8398, 0.1648, 0.998], ["C", 0.1687, 0.668, 0.014], ["C", 0.3365, 0.9987, 0.0134], ["C", 0.1708, 0.1677, 0.0147], ["C", 0.334, 0.5026, 0.0153], ["C", 0.5033, 0.8353, 0.0133], ["C", 0.5028, 0.3335, 0.0145], ["C", 0.6677, 0.6685, 0.0146], ["C", 0.8363, 0.0, 0.0148], ["C", 0.6707, 0.1678, 0.0116], ["C", 0.8315, 0.4977, 0.0137], ["C", 0.0006, 0.829, 0.0142], ["C", 0.0009, 0.3316, 0.0145], ["Si", 0.1673, 0.6675, 0.0574], ["Si", 0.3341, 0.9994, 0.057], ["Si", 0.1677, 0.1671, 0.0579], ["Si", 0.3334, 0.5009, 0.0581], ["Si", 0.5006, 0.8339, 0.0571], ["Si", 0.501, 0.3332, 0.0576], ["Si", 0.6672, 0.6675, 0.0576], ["Si", 0.8334, 1.0, 0.0578], ["Si", 0.6674, 0.1671, 0.0564], ["Si", 0.8322, 0.4992, 0.0572], ["Si", 1.0, 0.8318, 0.0575], ["Si", 0.9995, 0.3325, 0.0576], ["C", 0.1667, 0.5, 0.072], ["C", 0.3333, 0.8333, 0.072], ["C", 0.1667, 1.0, 0.072], ["C", 0.3333, 0.3333, 0.072], ["C", 0.5, 0.6667, 0.072], ["C", 0.5, 0.1667, 0.072], ["C", 0.6667, 0.5, 0.072], ["C", 0.8333, 0.8333, 0.072], ["C", 0.6667, 1.0, 0.072], ["C", 0.8333, 0.3333, 0.072], ["C", 0.0, 0.6667, 0.072], ["C", 0.0, 0.1667, 0.072], ["Si", 0.1667, 0.5, 0.1153], ["Si", 0.3333, 0.8333, 0.1153], ["Si", 0.1667, 1.0, 0.1153], ["Si", 0.3333, 0.3333, 0.1153], ["Si", 0.5, 0.6667, 0.1153], ["Si", 0.5, 0.1667, 0.1153], ["Si", 0.6667, 0.5, 0.1153], ["Si", 0.8333, 0.8333, 0.1153], ["Si", 0.6667, 1.0, 0.1153], ["Si", 0.8333, 0.3333, 0.1153], ["Si", 0.0, 0.6667, 0.1153], ["Si", 0.0, 0.1667, 0.1153], ["C", 0.1667, 0.6667, 0.1298], ["C", 0.3333, 0.0, 0.1298], ["C", 0.1667, 0.1667, 0.1298], ["C", 0.3333, 0.5, 0.1298], ["C", 0.5, 0.8333, 0.1298], ["C", 0.5, 0.3333, 0.1298], ["C", 0.6667, 0.6667, 0.1298], ["C", 0.8333, 0.0, 0.1298], ["C", 0.6667, 0.1667, 0.1298], ["C", 0.8333, 0.5, 0.1298], ["C", 0.0, 0.8333, 0.1298], ["C", 0.0, 0.3333, 0.1298], ["Si", 0.1667, 0.6667, 0.173], ["Si", 0.3333, 0.0, 0.173], ["Si", 0.1667, 0.1667, 0.173], ["Si", 0.3333, 0.5, 0.173], ["Si", 0.5, 0.8333, 0.173], ["Si", 0.5, 0.3333, 0.173], ["Si", 0.6667, 0.6667, 0.173], ["Si", 0.8333, 0.0, 0.173], ["Si", 0.6667, 0.1667, 0.173], ["Si", 0.8333, 0.5, 0.173], ["Si", 0.0, 0.8333, 0.173], ["Si", 0.0, 0.3333, 0.173], ["C", 1.0, 0.5, 0.1873], ["C", 0.1667, 0.8333, 0.1873], ["C", 0.0, 0.0, 0.1873], ["C", 0.1667, 0.3333, 0.1873], ["C", 0.3333, 0.6667, 0.1873], ["C", 0.3333, 0.1667, 0.1873], ["C", 0.5, 0.5, 0.1873], ["C", 0.6667, 0.8333, 0.1873], ["C", 0.5, 1.0, 0.1873], ["C", 0.6667, 0.3333, 0.1873], ["C", 0.8333, 0.6667, 0.1873], ["C", 0.8333, 0.1667, 0.1873], ["Si", 1.0, 0.5, 0.2306], ["Si", 0.1667, 0.8333, 0.2306], ["Si", 0.0, 0.0, 0.2306], ["Si", 0.1667, 0.3333, 0.2306], ["Si", 0.3333, 0.6667, 0.2306], ["Si", 0.3333, 0.1667, 0.2306], ["Si", 0.5, 0.5, 0.2306], ["Si", 0.6667, 0.8333, 0.2306], ["Si", 0.5, 1.0, 0.2306], ["Si", 0.6667, 0.3333, 0.2306], ["Si", 0.8333, 0.6667, 0.2306], ["Si", 0.8333, 0.1667, 0.2306], ["C", 0.1667, 0.6667, 0.2451], ["C", 0.3333, 0.0, 0.2451], ["C", 0.1667, 0.1667, 0.2451], ["C", 0.3333, 0.5, 0.2451], ["C", 0.5, 0.8333, 0.2451], ["C", 0.5, 0.3333, 0.2451], ["C", 0.6667, 0.6667, 0.2451], ["C", 0.8333, 0.0, 0.2451], ["C", 0.6667, 0.1667, 0.2451], ["C", 0.8333, 0.5, 0.2451], ["C", 0.0, 0.8333, 0.2451], ["C", 0.0, 0.3333, 0.2451], ["H", 0.1667, 0.6667, 0.2696], ["H", 0.3333, 0.0, 0.2696], ["H", 0.1667, 0.1667, 0.2696], ["H", 0.3333, 0.5, 0.2696], ["H", 0.5, 0.8333, 0.2696], ["H", 0.5, 0.3333, 0.2696], ["H", 0.6667, 0.6667, 0.2696], ["H", 0.8333, 0.0, 0.2696], ["H", 0.6667, 0.1667, 0.2696], ["H", 0.8333, 0.5, 0.2696], ["H", 0.0, 0.8333, 0.2696], ["H", 0.0, 0.3333, 0.2696], ["Hf", 0.7424, 0.6469, 0.7681], ["O", 0.8433, 0.6672, 0.6661], ["O", 0.0978, 0.787, 0.7877], ["Hf", 0.5224, 0.8339, 0.8131], ["O", 0.7533, 0.6214, 0.8967], ["B", 0.4923, 0.2651, 0.6811], ["O", 0.2266, 0.2639, 0.8598], ["O", 0.005, 0.5002, 0.9644], ["O", 0.1494, 0.4115, 0.9143], ["Hf", 0.6565, 0.0248, 0.6906], ["O", 0.6505, 0.3344, 0.9587], ["O", 0.0097, 0.61, 0.9043], ["O", 0.0308, 0.9925, 0.8225], ["O", 0.522, 0.794, 0.8584], ["O", 0.4843, 0.2272, 0.8304], ["O", 0.7205, 0.8998, 0.9023], ["O", 0.1382, 0.3118, 0.6665], ["O", 0.5265, 0.6334, 0.9138], ["O", 0.1567, 0.8404, 0.8632], ["O", 0.1719, 0.5119, 0.8511], ["O", 0.752, 0.2134, 0.7188], ["Hf", 0.4153, 0.2667, 0.7533], ["O", 0.6186, 0.3143, 0.6643], ["O", 0.3385, 0.6786, 0.9616], ["Hf", 0.2121, 0.9238, 0.7547], ["O", 0.856, 0.1507, 0.9608], ["O", 0.8474, 0.7904, 0.8502], ["O", 0.9994, 0.4988, 0.6645], ["O", 0.5368, 0.976, 0.9016], ["O", 0.505, 0.0122, 0.6648], ["B", 0.3931, 0.5302, 0.7825], ["Hf", 0.1888, 0.015, 0.935], ["Hf", 0.0824, 0.317, 0.8698], ["O", 0.9312, 0.324, 0.7696], ["Hf", 0.8897, 0.0219, 0.9317], ["O", 0.341, 0.1599, 0.9628], ["Hf", 0.127, 0.1364, 0.6955], ["O", 0.6736, 0.2206, 0.8014], ["O", 0.9015, 0.242, 0.8425], ["B", 0.1592, 0.3144, 0.935], ["O", 0.9964, 0.1879, 0.7193], ["B", 0.1759, 0.6126, 0.8317], ["O", 0.5189, 0.0257, 0.8361], ["B", 0.0131, 0.647, 0.7949], ["O", 0.8998, 0.4965, 0.7187], ["O", 0.0507, 0.5756, 0.8157], ["B", 0.9005, 0.8662, 0.823], ["O", 0.4372, 0.6101, 0.7115], ["B", 0.4256, 0.5926, 0.6807], ["O", 0.3412, 0.0441, 0.9031], ["Hf", 0.1426, 0.5917, 0.9309], ["O", 0.5122, 0.0012, 0.959], ["Hf", 0.3104, 0.6718, 0.7328], ["O", 0.5241, 0.5167, 0.851], ["O", 0.8308, 0.1802, 0.6641], ["O", 0.18, 0.7535, 0.7262], ["O", 0.1154, 0.9623, 0.719], ["B", 0.5332, 0.9179, 0.7563], ["Hf", 0.4303, 0.3182, 0.8634], ["O", 0.3503, 0.6529, 0.6658], ["Hf", 0.8297, 0.1572, 0.8016], ["O", 0.6813, 0.8518, 0.9615], ["O", 0.3504, 0.1946, 0.6664], ["B", 0.5591, 0.1616, 0.8219], ["Hf", 0.3509, 0.8754, 0.8708], ["O", 0.4991, 0.2781, 0.7113], ["O", 0.1695, 0.8416, 0.9602], ["O", 0.1966, 0.0884, 0.7796], ["O", 0.5114, 0.3335, 0.9065], ["O", 0.526, 0.8978, 0.7255], ["Hf", 0.9871, 0.7158, 0.6995], ["O", 0.4145, 0.0823, 0.7568], ["O", 0.4025, 0.8269, 0.771], ["O", 0.3024, 0.7464, 0.8289], ["O", 0.142, 0.8177, 0.6661], ["O", 0.8748, 0.5657, 0.7818], ["O", 0.0103, 0.9929, 0.9652], ["O", 0.5261, 0.6513, 0.7888], ["O", 0.8055, 0.6454, 0.9621], ["O", 0.8273, 0.8097, 0.7966], ["Hf", 0.5486, 0.1654, 0.923], ["O", 0.1386, 0.4715, 0.7227], ["Hf", 0.6363, 0.6986, 0.8737], ["O", 0.4822, 0.5193, 0.6652], ["O", 0.6512, 0.9813, 0.775], ["Hf", 0.6367, 0.5164, 0.9347], ["O", 0.6948, 0.2284, 0.8906], ["O", 0.9136, 0.1546, 0.8955], ["O", 0.622, 0.425, 0.7617], ["O", 0.7333, 0.9766, 0.8291], ["B", 0.088, 0.0796, 0.7971], ["Hf", 0.9678, 0.7497, 0.8842], ["O", 0.1805, 0.355, 0.9644], ["Hf", 0.1324, 0.3275, 0.755], ["O", 0.0281, 0.1654, 0.7893], ["Hf", 0.7226, 0.068, 0.873], ["O", 0.999, 0.001, 0.6639], ["O", 0.845, 0.7221, 0.7313], ["O", 0.3552, 0.3887, 0.783], ["O", 0.2767, 0.5458, 0.7721], ["O", 0.9973, 0.9104, 0.9107], ["O", 0.6717, 0.8736, 0.6662], ["Hf", 0.7806, 0.3666, 0.7516], ["O", 0.263, 0.2816, 0.7288], ["Hf", 0.959, 0.3489, 0.6962], ["Hf", 0.5124, 0.8068, 0.9301], ["O", 0.3154, 0.7378, 0.9054], ["O", 0.4926, 0.4977, 0.9649], ["O", 0.1364, 0.1855, 0.9242]]}, "structure_after_r2scan": {"lattice_angstrom": [[9.228, 5.328, 0.0], [-9.228, 5.328, 0.0], [0.0, 0.0, 43.668]], "sites_fractional": [["Si", 0.9981, 0.5003, 0.6274], ["Si", 0.1608, 0.8301, 0.6291], ["Si", 0.9993, 0.9984, 0.6277], ["Si", 0.1603, 0.3305, 0.6286], ["Si", 0.3334, 0.6639, 0.6276], ["Si", 0.3343, 0.1715, 0.6269], ["Si", 0.4959, 0.5043, 0.6271], ["Si", 0.6677, 0.8385, 0.6283], ["Si", 0.4966, 0.9993, 0.627], ["Si", 0.6582, 0.3311, 0.6269], ["Si", 0.8321, 0.6658, 0.6285], ["Si", 0.8317, 0.1679, 0.6258], ["C", 0.1669, 0.6665, 0.6141], ["C", 0.3298, 0.0004, 0.6146], ["C", 0.1661, 0.1673, 0.6136], ["C", 0.3276, 0.4968, 0.6129], ["C", 0.4981, 0.833, 0.6134], ["C", 0.4974, 0.3378, 0.6125], ["C", 0.6661, 0.6695, 0.6144], ["C", 0.8339, 0.0018, 0.6131], ["C", 0.6634, 0.1665, 0.6128], ["C", 0.8293, 0.4974, 0.6139], ["C", 0.9973, 0.8319, 0.6131], ["C", 0.998, 0.3344, 0.6131], ["Si", 0.1669, 0.6666, 0.5704], ["Si", 0.3321, 0.9996, 0.5704], ["Si", 0.1668, 0.167, 0.5701], ["Si", 0.3317, 0.4988, 0.5699], ["Si", 0.4996, 0.8331, 0.5701], ["Si", 0.4994, 0.3345, 0.5696], ["Si", 0.667, 0.6676, 0.5705], ["Si", 0.8334, 0.9998, 0.5699], ["Si", 0.6662, 0.1667, 0.5697], ["Si", 0.8325, 0.4993, 0.5703], ["Si", 0.9994, 0.8329, 0.5702], ["Si", 0.0, 0.3338, 0.5698], ["C", 0.1667, 0.5, 0.5556], ["C", 0.3333, 0.8333, 0.5556], ["C", 0.1667, 1.0, 0.5556], ["C", 0.3333, 0.3333, 0.5556], ["C", 0.5, 0.6667, 0.5556], ["C", 0.5, 0.1667, 0.5556], ["C", 0.6667, 0.5, 0.5556], ["C", 0.8333, 0.8333, 0.5556], ["C", 0.6667, 1.0, 0.5556], ["C", 0.8333, 0.3333, 0.5556], ["C", 0.0, 0.6667, 0.5556], ["C", 0.0, 0.1667, 0.5556], ["Si", 0.1667, 0.5, 0.5122], ["Si", 0.3333, 0.8333, 0.5122], ["Si", 0.1667, 1.0, 0.5122], ["Si", 0.3333, 0.3333, 0.5122], ["Si", 0.5, 0.6667, 0.5122], ["Si", 0.5, 0.1667, 0.5122], ["Si", 0.6667, 0.5, 0.5122], ["Si", 0.8333, 0.8333, 0.5122], ["Si", 0.6667, 1.0, 0.5122], ["Si", 0.8333, 0.3333, 0.5122], ["Si", 0.0, 0.6667, 0.5122], ["Si", 0.0, 0.1667, 0.5122], ["C", 0.1667, 0.6667, 0.4978], ["C", 0.3333, 0.0, 0.4978], ["C", 0.1667, 0.1667, 0.4978], ["C", 0.3333, 0.5, 0.4978], ["C", 0.5, 0.8333, 0.4978], ["C", 0.5, 0.3333, 0.4978], ["C", 0.6667, 0.6667, 0.4978], ["C", 0.8333, 0.0, 0.4978], ["C", 0.6667, 0.1667, 0.4978], ["C", 0.8333, 0.5, 0.4978], ["C", 0.0, 0.8333, 0.4978], ["C", 0.0, 0.3333, 0.4978], ["Si", 0.1667, 0.6667, 0.4546], ["Si", 0.3333, 0.0, 0.4546], ["Si", 0.1667, 0.1667, 0.4546], ["Si", 0.3333, 0.5, 0.4546], ["Si", 0.5, 0.8333, 0.4546], ["Si", 0.5, 0.3333, 0.4546], ["Si", 0.6667, 0.6667, 0.4546], ["Si", 0.8333, 0.0, 0.4546], ["Si", 0.6667, 0.1667, 0.4546], ["Si", 0.8333, 0.5, 0.4546], ["Si", 0.0, 0.8333, 0.4546], ["Si", 0.0, 0.3333, 0.4546], ["C", 1.0, 0.5, 0.4403], ["C", 0.1667, 0.8333, 0.4403], ["C", 0.0, 0.0, 0.4403], ["C", 0.1667, 0.3333, 0.4403], ["C", 0.3333, 0.6667, 0.4403], ["C", 0.3333, 0.1667, 0.4403], ["C", 0.5, 0.5, 0.4403], ["C", 0.6667, 0.8333, 0.4403], ["C", 0.5, 1.0, 0.4403], ["C", 0.6667, 0.3333, 0.4403], ["C", 0.8333, 0.6667, 0.4403], ["C", 0.8333, 0.1667, 0.4403], ["Si", 1.0, 0.5, 0.3969], ["Si", 0.1667, 0.8333, 0.3969], ["Si", 0.0, 0.0, 0.3969], ["Si", 0.1667, 0.3333, 0.3969], ["Si", 0.3333, 0.6667, 0.3969], ["Si", 0.3333, 0.1667, 0.3969], ["Si", 0.5, 0.5, 0.3969], ["Si", 0.6667, 0.8333, 0.3969], ["Si", 0.5, 1.0, 0.3969], ["Si", 0.6667, 0.3333, 0.3969], ["Si", 0.8333, 0.6667, 0.3969], ["Si", 0.8333, 0.1667, 0.3969], ["C", 0.1667, 0.6667, 0.3825], ["C", 0.3333, 0.0, 0.3825], ["C", 0.1667, 0.1667, 0.3825], ["C", 0.3333, 0.5, 0.3825], ["C", 0.5, 0.8333, 0.3825], ["C", 0.5, 0.3333, 0.3825], ["C", 0.6667, 0.6667, 0.3825], ["C", 0.8333, 0.0, 0.3825], ["C", 0.6667, 0.1667, 0.3825], ["C", 0.8333, 0.5, 0.3825], ["C", 0.0, 0.8333, 0.3825], ["C", 0.0, 0.3333, 0.3825], ["H", 0.1667, 0.6667, 0.358], ["H", 0.3333, 0.0, 0.358], ["H", 0.1667, 0.1667, 0.358], ["H", 0.3333, 0.5, 0.358], ["H", 0.5, 0.8333, 0.358], ["H", 0.5, 0.3333, 0.358], ["H", 0.6667, 0.6667, 0.358], ["H", 0.8333, 0.0, 0.358], ["H", 0.6667, 0.1667, 0.358], ["H", 0.8333, 0.5, 0.358], ["H", 0.0, 0.8333, 0.358], ["H", 0.0, 0.3333, 0.358], ["Si", 0.9999, 0.4981, 0.0011], ["Si", 0.168, 0.8327, 0.9987], ["Si", 0.0033, 0.9973, 0.0023], ["Si", 0.1697, 0.335, 0.0016], ["Si", 0.3353, 0.6673, 0.0001], ["Si", 0.3376, 0.1669, 0.0005], ["Si", 0.4992, 0.4995, 0.0017], ["Si", 0.6711, 0.8348, 1.0], ["Si", 0.5034, 0.0002, 0.9977], ["Si", 0.667, 0.333, 0.9979], ["Si", 0.8303, 0.6626, 0.9993], ["Si", 0.8398, 0.164, 0.9982], ["C", 0.1684, 0.6672, 0.0139], ["C", 0.3361, 0.9985, 0.0136], ["C", 0.1702, 0.1673, 0.0146], ["C", 0.3341, 0.5015, 0.0152], ["C", 0.5028, 0.8344, 0.0134], ["C", 0.5026, 0.3329, 0.0145], ["C", 0.6674, 0.6675, 0.0147], ["C", 0.8365, 0.9992, 0.0148], ["C", 0.6709, 0.167, 0.0118], ["C", 0.8322, 0.4974, 0.0139], ["C", 0.0004, 0.8286, 0.0142], ["C", 0.0008, 0.3312, 0.0144], ["Si", 0.1671, 0.6673, 0.0574], ["Si", 0.334, 0.9993, 0.0571], ["Si", 0.1675, 0.167, 0.0579], ["Si", 0.3334, 0.5007, 0.058], ["Si", 0.5004, 0.8336, 0.0572], ["Si", 0.5008, 0.3329, 0.0576], ["Si", 0.667, 0.6672, 0.0576], ["Si", 0.8335, 0.9998, 0.0577], ["Si", 0.6675, 0.167, 0.0565], ["Si", 0.8323, 0.4991, 0.0573], ["Si", 0.9998, 0.8316, 0.0575], ["Si", 0.9994, 0.3323, 0.0576], ["C", 0.1667, 0.5, 0.072], ["C", 0.3333, 0.8333, 0.072], ["C", 0.1667, 1.0, 0.072], ["C", 0.3333, 0.3333, 0.072], ["C", 0.5, 0.6667, 0.072], ["C", 0.5, 0.1667, 0.072], ["C", 0.6667, 0.5, 0.072], ["C", 0.8333, 0.8333, 0.072], ["C", 0.6667, 1.0, 0.072], ["C", 0.8333, 0.3333, 0.072], ["C", 0.0, 0.6667, 0.072], ["C", 0.0, 0.1667, 0.072], ["Si", 0.1667, 0.5, 0.1153], ["Si", 0.3333, 0.8333, 0.1153], ["Si", 0.1667, 1.0, 0.1153], ["Si", 0.3333, 0.3333, 0.1153], ["Si", 0.5, 0.6667, 0.1153], ["Si", 0.5, 0.1667, 0.1153], ["Si", 0.6667, 0.5, 0.1153], ["Si", 0.8333, 0.8333, 0.1153], ["Si", 0.6667, 1.0, 0.1153], ["Si", 0.8333, 0.3333, 0.1153], ["Si", 0.0, 0.6667, 0.1153], ["Si", 0.0, 0.1667, 0.1153], ["C", 0.1667, 0.6667, 0.1298], ["C", 0.3333, 0.0, 0.1298], ["C", 0.1667, 0.1667, 0.1298], ["C", 0.3333, 0.5, 0.1298], ["C", 0.5, 0.8333, 0.1298], ["C", 0.5, 0.3333, 0.1298], ["C", 0.6667, 0.6667, 0.1298], ["C", 0.8333, 0.0, 0.1298], ["C", 0.6667, 0.1667, 0.1298], ["C", 0.8333, 0.5, 0.1298], ["C", 0.0, 0.8333, 0.1298], ["C", 0.0, 0.3333, 0.1298], ["Si", 0.1667, 0.6667, 0.173], ["Si", 0.3333, 0.0, 0.173], ["Si", 0.1667, 0.1667, 0.173], ["Si", 0.3333, 0.5, 0.173], ["Si", 0.5, 0.8333, 0.173], ["Si", 0.5, 0.3333, 0.173], ["Si", 0.6667, 0.6667, 0.173], ["Si", 0.8333, 0.0, 0.173], ["Si", 0.6667, 0.1667, 0.173], ["Si", 0.8333, 0.5, 0.173], ["Si", 0.0, 0.8333, 0.173], ["Si", 0.0, 0.3333, 0.173], ["C", 1.0, 0.5, 0.1873], ["C", 0.1667, 0.8333, 0.1873], ["C", 0.0, 0.0, 0.1873], ["C", 0.1667, 0.3333, 0.1873], ["C", 0.3333, 0.6667, 0.1873], ["C", 0.3333, 0.1667, 0.1873], ["C", 0.5, 0.5, 0.1873], ["C", 0.6667, 0.8333, 0.1873], ["C", 0.5, 1.0, 0.1873], ["C", 0.6667, 0.3333, 0.1873], ["C", 0.8333, 0.6667, 0.1873], ["C", 0.8333, 0.1667, 0.1873], ["Si", 1.0, 0.5, 0.2306], ["Si", 0.1667, 0.8333, 0.2306], ["Si", 0.0, 0.0, 0.2306], ["Si", 0.1667, 0.3333, 0.2306], ["Si", 0.3333, 0.6667, 0.2306], ["Si", 0.3333, 0.1667, 0.2306], ["Si", 0.5, 0.5, 0.2306], ["Si", 0.6667, 0.8333, 0.2306], ["Si", 0.5, 1.0, 0.2306], ["Si", 0.6667, 0.3333, 0.2306], ["Si", 0.8333, 0.6667, 0.2306], ["Si", 0.8333, 0.1667, 0.2306], ["C", 0.1667, 0.6667, 0.2451], ["C", 0.3333, 0.0, 0.2451], ["C", 0.1667, 0.1667, 0.2451], ["C", 0.3333, 0.5, 0.2451], ["C", 0.5, 0.8333, 0.2451], ["C", 0.5, 0.3333, 0.2451], ["C", 0.6667, 0.6667, 0.2451], ["C", 0.8333, 0.0, 0.2451], ["C", 0.6667, 0.1667, 0.2451], ["C", 0.8333, 0.5, 0.2451], ["C", 0.0, 0.8333, 0.2451], ["C", 0.0, 0.3333, 0.2451], ["H", 0.1667, 0.6667, 0.2696], ["H", 0.3333, 0.0, 0.2696], ["H", 0.1667, 0.1667, 0.2696], ["H", 0.3333, 0.5, 0.2696], ["H", 0.5, 0.8333, 0.2696], ["H", 0.5, 0.3333, 0.2696], ["H", 0.6667, 0.6667, 0.2696], ["H", 0.8333, 0.0, 0.2696], ["H", 0.6667, 0.1667, 0.2696], ["H", 0.8333, 0.5, 0.2696], ["H", 0.0, 0.8333, 0.2696], ["H", 0.0, 0.3333, 0.2696], ["Hf", 0.7785, 0.6406, 0.7635], ["O", 0.8417, 0.6579, 0.6655], ["O", 0.0976, 0.7758, 0.7853], ["Hf", 0.5195, 0.831, 0.8141], ["O", 0.7537, 0.6218, 0.8975], ["B", 0.4953, 0.2627, 0.6809], ["O", 0.2262, 0.2513, 0.8601], ["O", 0.0039, 0.4987, 0.9642], ["O", 0.1493, 0.4091, 0.9142], ["Hf", 0.6535, 0.0099, 0.69], ["O", 0.6527, 0.3333, 0.9591], ["O", 0.01, 0.6075, 0.9041], ["O", 0.0244, 0.974, 0.8205], ["O", 0.5258, 0.7975, 0.8597], ["O", 0.4992, 0.2339, 0.8304], ["O", 0.7232, 0.8948, 0.9024], ["O", 0.1392, 0.3154, 0.6663], ["O", 0.5245, 0.6303, 0.9139], ["O", 0.1585, 0.8385, 0.8638], ["O", 0.1779, 0.5051, 0.8514], ["O", 0.749, 0.1897, 0.719], ["Hf", 0.415, 0.2655, 0.7534], ["O", 0.6212, 0.3126, 0.6641], ["O", 0.3377, 0.6769, 0.9618], ["Hf", 0.2359, 0.9245, 0.7551], ["O", 0.8558, 0.1483, 0.9608], ["O", 0.8426, 0.7746, 0.8485], ["O", 0.9971, 0.4988, 0.6655], ["O", 0.5408, 0.9733, 0.9027], ["O", 0.5048, 0.0061, 0.6648], ["B", 0.3832, 0.5249, 0.7854], ["Hf", 0.1902, 0.0132, 0.9351], ["Hf", 0.0863, 0.3095, 0.8703], ["O", 0.9276, 0.3058, 0.7684], ["Hf", 0.8895, 0.0183, 0.9322], ["O", 0.3392, 0.1584, 0.9629], ["Hf", 0.1479, 0.1435, 0.6953], ["O", 0.6833, 0.2163, 0.8014], ["O", 0.9091, 0.2323, 0.842], ["B", 0.1596, 0.3131, 0.9352], ["O", 0.005, 0.1844, 0.7188], ["B", 0.1816, 0.6071, 0.8323], ["O", 0.5251, 0.0278, 0.8369], ["B", 0.0227, 0.636, 0.7934], ["O", 0.8872, 0.4651, 0.7189], ["O", 0.0588, 0.5687, 0.8154], ["B", 0.8941, 0.8479, 0.821], ["O", 0.4409, 0.6097, 0.7109], ["B", 0.428, 0.5913, 0.6802], ["O", 0.3464, 0.0445, 0.903], ["Hf", 0.1413, 0.5886, 0.9311], ["O", 0.512, 0.0012, 0.9596], ["Hf", 0.3101, 0.6651, 0.7325], ["O", 0.5181, 0.5063, 0.8532], ["O", 0.8271, 0.1716, 0.6639], ["O", 0.1865, 0.7525, 0.7246], ["O", 0.1789, 0.0119, 0.722], ["B", 0.5313, 0.9132, 0.7564], ["Hf", 0.431, 0.308, 0.8643], ["O", 0.3517, 0.6511, 0.6654], ["Hf", 0.8362, 0.1439, 0.8019], ["O", 0.6796, 0.8495, 0.9618], ["O", 0.3535, 0.1967, 0.6659], ["B", 0.5686, 0.1626, 0.8221], ["Hf", 0.353, 0.8765, 0.8721], ["O", 0.4993, 0.27, 0.7111], ["O", 0.1701, 0.8409, 0.9604], ["O", 0.2103, 0.0828, 0.7817], ["O", 0.5167, 0.3301, 0.9068], ["O", 0.5258, 0.889, 0.7256], ["Hf", 0.9888, 0.6714, 0.695], ["O", 0.439, 0.0938, 0.7589], ["O", 0.3966, 0.828, 0.7704], ["O", 0.3041, 0.7437, 0.8302], ["O", 0.1439, 0.811, 0.6658], ["O", 0.8866, 0.5465, 0.7797], ["O", 0.0121, 0.9913, 0.965], ["O", 0.5021, 0.6473, 0.7955], ["O", 0.8059, 0.6447, 0.9623], ["O", 0.8216, 0.7887, 0.7944], ["Hf", 0.5547, 0.1639, 0.9238], ["O", 0.1377, 0.4684, 0.7219], ["Hf", 0.6335, 0.6922, 0.8739], ["O", 0.4839, 0.5174, 0.6647], ["O", 0.6484, 0.9723, 0.7752], ["Hf", 0.6381, 0.5134, 0.9354], ["O", 0.6998, 0.2237, 0.891], ["O", 0.9154, 0.1498, 0.8957], ["O", 0.6279, 0.4255, 0.7597], ["O", 0.7353, 0.9658, 0.829], ["B", 0.0932, 0.0683, 0.7967], ["Hf", 0.9665, 0.7465, 0.8838], ["O", 0.1801, 0.3549, 0.9645], ["Hf", 0.1329, 0.3236, 0.7548], ["O", 0.0336, 0.1541, 0.788], ["Hf", 0.7233, 0.0599, 0.8735], ["O", 0.0117, 0.0048, 0.6647], ["O", 0.8912, 0.7276, 0.7282], ["O", 0.3545, 0.3857, 0.7842], ["O", 0.27, 0.5392, 0.7717], ["O", 0.0003, 0.9088, 0.9102], ["O", 0.6711, 0.8621, 0.6657], ["Hf", 0.7643, 0.3321, 0.7521], ["O", 0.2745, 0.2992, 0.7286], ["Hf", 0.958, 0.3323, 0.6964], ["Hf", 0.5114, 0.802, 0.9307], ["O", 0.3144, 0.7363, 0.9057], ["O", 0.4934, 0.4971, 0.9649], ["O", 0.1395, 0.1854, 0.9242]]}, "definitions": "The barrier for holes is the channel's valence edge less the insulator's, and that for electrons is the insulator's conduction edge less the channel's. By our own rule, the glass's valence edge passes over one filled level for every 20 anions, which in oxides usually puts it 0.2 to 0.7 eV under the highest, and with nitrogen can put it further. Its conduction edge passes over up to as many empty levels that are spread over fewer than ten atoms.", "run_times": ["r²SCAN and HSE06 on the channel's crystal (8 atoms): 8 s on 16 vCPUs (Intel Xeon).", "melt, quench and vibrations of the glass with PET-MAD, 6 runs (114 atoms): 2,538 to 2,713 s each on 4 vCPUs (AMD EPYC).", "r²SCAN relaxation of the glass in the DFT code, 6 runs (114 atoms): 170 to 969 s each on 16 vCPUs (AMD EPYC, Intel Xeon).", "levels of the glass in the DFT code, once with HSE06 and twice with dielectric-dependent PBE0, 6 runs (114 atoms): 505 to 909 s each on 16 vCPUs (AMD EPYC, Intel Xeon).", "melt and quench of the insulator on the channel with PET-MAD, 10 runs (277 atoms): 1,124 to 2,209 s each on 16 vCPUs (AMD EPYC, Intel Xeon).", "r²SCAN relaxation of the stack in the DFT code, 10 runs (373 atoms): 252 to 742 s each on 16 vCPUs (Intel Xeon)."]}